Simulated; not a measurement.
{"formula": "Zn4Te3Se", "space_group": "P-43m", "property": "point defect", "of": {"defect": "interstitial Te"}, "method": {"name": "HSE06 supercell at one k-point, with the atoms held where r²SCAN+rVV10 left them after a search in PBEsol, and corrected for its size", "program": "VASP 6.6.1, with our DFT code for the band gap and the permittivities, and pydefect 0.10.1 for the correction", "known_error": "This sort of defect wasn't checked systematically, but donors' levels deeper than 0.1 eV were 0.3 eV from measured ones on average, and anion vacancies' 0.5 eV."}, "notes": ["Charges from +4 to −2 were calculated, in a supercell of 48 atoms whose images lie 10.3 Å apart. There, at one mean-value k-point, away from Γ, VASP relaxed 33 defect structures with PBEsol, and then, with r²SCAN+rVV10, the best at each charge that the defect held. A relaxation stops, often at its first step in the second functional, once it is predicted to gain under 4 meV more in the first or 8 meV in the second, and that gain is counted. One that runs out of steps may have up to 50 meV left. The size correction (after Kumagai and Oba) uses a static permittivity of 10.2.", "Each charge's spin was chosen in PBEsol, at a k-point that splits degenerate levels, so a higher one may be the true one. Only its likeliest places were calculated, so a lower one may have been missed. Only the nearest neighbours are listed, so longer bonds may be left out.", "The remaining notes are on the crystal's structure and ground state.", "The gap in r²SCAN+rVV10 is typically 20 to 30% too narrow, by our tests.", "With spin–orbit coupling a gap in r²SCAN+rVV10 is usually too narrow, so it needn't be nearer the real one than the gap without."], "caution": "Some of these results are doubtful; see the notes after them.", "structure": {"cell": {"a": 5.974}, "sites": [["Zn", "4e", 0.2406, 0.2406, 0.2406], ["Te", "3c", 0, 0.5, 0.5], ["Se", "1a", 0, 0, 0]], "relaxed_in": "r²SCAN+rVV10", "starting_structure": "an ordered model of a disordered alloy, made by putting other elements into a structure from the Materials Project or the Crystallography Open Database and relaxing it with the learned potential PET-OMat"}, "values": {"host_band_gap_eV": 2.08, "stable_charges": [2, 1, 0], "transition_levels": [{"charges": "+2/+1", "above_valence_band_eV": 0.07, "below_conduction_band_eV": 2.01}, {"charges": "+1/0", "above_valence_band_eV": 0.23, "below_conduction_band_eV": 1.86}]}, "ground_state": {"method": "r²SCAN+rVV10", "program": "our DFT code", "energy_above_hull_meV_per_atom": 18, "magnetic_order": "none"}, "notes_on_the_results": {"notes": ["VASP then ran HSE06 on four of the defect's structures and on the perfect cell, with the atoms held. Those are the states that were stable in r²SCAN or might become so, and the hybrid hasn't tested any other charge. The valence-band top is the perfect cell's highest level, moved by r²SCAN's step from its k-point to the true top, and the gap of 2.1 eV is HSE06's by our DFT code. These values leave out spin–orbit coupling, which narrows the ground state's gap by 0.24 eV.", "As the Fermi level rises through the gap, the defect's charge goes from +2 to +1, then 0. (+2/+1) lies 0.07 eV above the valence-band top and 2.01 eV below the conduction-band bottom. (+1/0) lies 0.23 eV above the valence-band top and 1.86 eV below the conduction-band bottom. No negative state was found to be stable in the gap.", "Counting from the valence-band top, the study from r²SCAN+rVV10's energies, in the same gap, has (+1/0) at 0.26 eV.", "At a charge of 0, it has 1 Se at 2.49 Å and 2 Zn at 2.56 to 2.63 Å, and one Se atom has moved 1.4 Å away from it. At a charge of +1, with one unpaired electron and 48% of the atoms' spin on one Te, it has 1 Se at 2.45 Å and 2 Zn at 2.64 to 2.72 Å, and one Se atom has moved 1.5 Å away from it. At a charge of +2, it has 1 Zn at 2.55 Å and 2 Te at 2.75 Å, and one Zn atom has moved 1.1 Å away from it.", "That near the valence-band top, and at so high a charge, (+2/+1) may not lie in the gap at all, given the error of the correction for the cell's size.", "The charge +1 is stable by only 0.08 eV, which is within this method's error, so it may not be stable at all."]}, "run_times": {"this_property": ["Our DFT code, r²SCAN single point, 2 runs (8 atoms): 5 s (54 k-points) and 8 s (256 k-points) on 4 vCPUs (AMD EPYC 9R45).", "Our DFT code, r²SCAN single point with band energies, 3 runs (8 atoms): from 6 s (5×5×5 k-mesh, bands at 4 k-points) to 14 s (54 k-points, bands at 19 k-points) on 4 vCPUs, summing to 33 s.", "Our DFT code, HSE06 single point with band energies (8 atoms, 54 k-points, bands at 1 k-point): 15 s on 16 vCPUs (AMD EPYC).", "Our DFT code, r²SCAN DFPT Γ-point phonons, permittivity and Born charges with their ground state (8 atoms, 5×5×5 k-mesh, 5×5×5 k-mesh for the density and further k-points of its own for the field's response): 30 s on 16 vCPUs (AMD EPYC).", "pydefect, finite-size charge corrections, 34 runs: 2 to 3 s each on 4 vCPUs, summing to 69 s.", "Its runs, timed or not, include those on the perfect crystal, and the semilocal search for the defect's structures."]}}